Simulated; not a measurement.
{"formula": "Ir", "space_group": "Fm-3m", "property": "the elastic constants, and the bulk, shear and Young's moduli", "method": {"name": "small strains, starting from the crystal as relaxed in revTPSS", "program": "VASP 6.6.1", "run_in": "revTPSS", "as_run": ["VASP strained the relaxed crystal, in revTPSS."], "in_general": "The cell is strained slightly along each independent direction, its atoms are relaxed, and the elastic constants are read from the stresses, in the ground state's own method and magnetic order. The moduli are Hill's means for a dense polycrystal at 0 K. They say how a perfect crystal gives at first, and nothing of when it yields or breaks. Our DFT code, VASP or ABINIT gives the forces and stresses, and our own scripts fit the constants to them. Outside our DFT code they also relax the atoms, and they correct VASP's stress for its cutoff."}, "notes": ["VASP strained the relaxed crystal, in revTPSS."], "values": {"bulk_modulus_in_GPa": 395, "shear_modulus_in_GPa": 250, "Young's_modulus_in_GPa": 619}, "structure": {"cell": {"a": 3.826}, "sites": [["Ir", "4a", 0, 0, 0]], "relaxed_in": "revTPSS", "starting_structure": "a measured one from the Crystallography Open Database"}, "notes_on_the_results": {"notes": ["Elastic constants in GPa (atoms relaxed under strains of about 2%): C₁₁ = 656, C₁₂ = 265, C₄₄ = 295.", "A polycrystal, by Hill's mean: bulk modulus 395 GPa, shear modulus 250 GPa, Young's modulus 619 GPa, Poisson's ratio 0.24."]}, "run_times": {"this_calculation": ["The learned potential PET-OMat, finite-difference Hessian to precondition DFT's relaxation, 2 runs (1 atom): 1 s each on 4 vCPUs (AMD EPYC).", "VASP, revTPSS relaxation in a fixed cell for the elastic constants, 2 runs (1 atom, 30×30×30 k-mesh, 1 step): 2.5 to 2.7 min each on 16 vCPUs (AMD EPYC).", "Together these used 83 vCPU-minutes."]}}